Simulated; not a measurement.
{"formula": "GaSb", "space_group": "F-43m", "property": "sound speeds, the Debye temperature, and rough estimates of the thermal conductivity", "method": {"name": "Christoffel's equation for sound, starting from the crystal as relaxed in MS2", "program": "VASP 6.6.1", "run_in": "MS2", "by_quantity": ["Debye temperature, longitudinal speed of sound, transverse speed of sound: MS2, from the elastic constants"], "in_general": "The elastic constants, from strained cells in the ground state's own method, give the speeds and the Debye temperature. Cahill's model gives the conductivity of a glass, and Slack's formula a rough one for the crystal, with no scattering calculated and the anharmonicity guessed from Poisson's ratio. In our test on 51 measured crystals, with r²SCAN's elastic constants, Slack's was typically off by a factor of 2.6, either way. The ground state's own program gives the stresses. Our own scripts fit the elastic constants to them, and apply the published formulas."}, "structure": {"cell": {"a": 6.13}, "sites": [["Ga", "4a", 0, 0, 0], ["Sb", "4c", 0.25, 0.25, 0.25]], "relaxed_in": "MS2", "starting_structure": "a calculated one from the Materials Project"}, "values": {"longitudinal_sound_speed_of_a_polycrystal_in_km/s": 4.14, "shear_sound_speed_of_a_polycrystal_in_km/s": 2.43, "Debye_mean_of_the_sound_speeds_in_km/s": 2.68, "highest_sound_speed_in_any_direction_in_km/s": 4.39, "lowest_sound_speed_in_any_direction_in_km/s": 2.03, "acoustic_impedance_of_a_polycrystal_in_MRayl": 22.9, "Debye_temperature_from_the_elastic_constants_in_K": 260, "least_lattice_thermal_conductivity_at_300_K_by_Cahill's_model_in_W/(m_K)": 0.51, "lattice_thermal_conductivity_at_300_K_by_Slack's_formula_in_W/(m_K)": 16.9}, "notes_on_the_results": {"notes": ["Sound, from the elastic constants by VASP's MS2: in a polycrystal 4.14 km/s lengthwise and 2.43 in shear, from a bulk modulus of 51.1 GPa, a shear modulus of 32.6 GPa and a density of 5.52 g/cm³. Its acoustic impedance is 22.9 MRayl.", "The three waves' speeds in km/s are 3.84, 2.74 and 2.74 along a. Over all directions they range from 2.03 to 4.39.", "Debye temperature: 260 K, from a mean speed of 2.68 km/s, which is over the single crystal's directions and weights the slowest waves most.", "Cahill's model gives 0.51 W/(m K) at 300 K for the conductivity that its lattice would have as a glass, which is roughly the least that it could have.", "Slack's formula gives 17 W/(m K) at 300 K, for 2 atoms in the primitive cell and a Grüneisen parameter of 1.44, which is only guessed from Poisson's ratio, 0.24. No scattering of phonons was calculated."]}, "run_times": {"this_calculation": ["The learned potential PET-OMat, finite-difference Hessian to precondition DFT's relaxation, 2 runs (2 atoms): 8 to 9 s each on 4 vCPUs (AMD EPYC).", "VASP, MS2 relaxation in a fixed cell for the elastic constants, 2 runs (2 atoms, 19×19×19 k-mesh, 2 steps): 9.5 to 18 min each on 16 vCPUs.", "Together these used 7.4 vCPU-hours."]}}